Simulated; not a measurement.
{"formula": "Ca2Ag3InGa4", "space_group": "P-4m2", "property": "relaxed structure and formation energy", "method": {"name": "r²SCAN", "program": "dft", "known_error": "On alloys and other crystals with few anions or none in our tests, it missed measured formation enthalpies by 0.05 eV per atom and volumes by 1.5% on average. Its competing phases and elements may have used any of our builds. Put on one zero, their energies agreed within 0.13 meV per atom in nine of ten, but about one magnetic run in fifty ended in another state."}, "notes": ["A learned potential took the relaxation's first steps, and DFT finished it. No distortion of lower symmetry was looked for, except any that an order of spins or orbitals brings, so the crystal may be unstable against one.", "The hull is built from a list of measured and predicted phases of these elements, in the same method. Most of those were relaxed by a learned potential and then loosely by DFT, which in a few left the potential's cell as it was.", "In our tests the cohesive energies of 22 transition metals missed by 0.4 eV per atom on average, and a compound carries its elements' errors in proportion.", "The states at the Fermi level are averaged over about 0.1 eV.", "A label such as Ag1 counts that element's sites, in the structure's order.", "The formation energy is relative to fcc Ca, fcc Ag, tetragonal In and α-Ga.", "Our list of phases has no other structure of this formula, so none was compared."], "structure": {"cell": {"a": 4.277, "c": 11.535}, "sites": [["Ca", "2g", 0, 0.5, 0.2555], ["Ag", "1a", 0, 0, 0], ["Ag", "2g", 0, 0.5, 0.6346], ["In", "1b", 0.5, 0.5, 0], ["Ga", "1c", 0.5, 0.5, 0.5], ["Ga", "1d", 0, 0, 0.5], ["Ga", "2g", 0, 0.5, 0.8532]], "relaxed_in": "r²SCAN", "before_relaxation": {"source": "a calculated one from the Alexandria database", "space_group": "P-4m2", "cell": {"a": 4.338, "c": 11.563}, "sites": [["Ca", "2g", 0, 0.5, 0.2564], ["Ag", "1a", 0, 0, 0], ["Ag", "2g", 0, 0.5, 0.6341], ["In", "1b", 0.5, 0.5, 0], ["Ga", "1c", 0.5, 0.5, 0.5], ["Ga", "1d", 0, 0, 0.5], ["Ga", "2g", 0, 0.5, 0.8533]]}}, "values": {"formation_energy_eV_per_atom": -0.322, "energy_above_hull_meV_per_atom": 67, "cohesive_energy_eV_per_atom": 2.97, "band_gap_eV": 0.0, "states_at_fermi_level_per_eV_per_atom": 0.4, "unenhanced_sommerfeld_coefficient_mJ_per_K2_per_mol_of_atoms": 0.95, "density_g_per_cm3": 6.28, "volume_Å3_per_atom": 21.1, "magnetic_order": "none", "dimensions_of_bonding": 3, "is_polar": false, "nearest_neighbours_Å": {"Ag–Ga": 2.52, "In–Ga": 2.73, "Ca–Ga": 3.27}, "neighbours": {"Ca": "8 Ga (4 at 3.27 and 4 at 3.54 Å), 6 Ag (4 at 3.28 and 2 at 3.64 Å) and 2 In at 3.64 Å", "Ag1": "4 Ga at 2.73 Å, 4 In at 3.02 Å and 4 Ca at 3.64 Å [distorted cuboctahedron]", "Ag2": "5 Ga (1 at 2.52 and 4 at 2.64 Å) and 4 Ca at 3.28 Å", "In": "4 Ga at 2.73 Å, 4 Ag at 3.02 Å and 4 Ca at 3.64 Å [distorted cuboctahedron]", "Ga1 and Ga2": "4 Ag at 2.64 Å, 4 Ga at 3.02 Å and 4 Ca at 3.54 Å [distorted cuboctahedron]", "Ga3": "3 Ag (1 at 2.52 and 2 at 2.73 Å), 2 In at 2.73 Å and 4 Ca at 3.27 Å"}, "lowest_mixture_of_other_formulas": [{"formula": "Ca3Ag3Ga8", "space_group": "Immm", "share_of_atoms": 0.7, "formation_energy_eV_per_atom": -0.429, "structure_is_from": "OQMD"}, {"formula": "CaIn2", "space_group": "P6_3/mmc", "share_of_atoms": 0.15, "formation_energy_eV_per_atom": -0.594, "structure_is_from": "the Materials Project"}, {"formula": "Ag", "share_of_atoms": 0.15}], "energy_above_that_mixture_meV_per_atom": 67}, "notes_on_the_results": {"notes": ["No lower state came from starting with parallel spins."]}, "run_times": {"relaxation_and_ground_state": ["The learned potential PET-MAD, first guess at the structure, which DFT may not use (10 atoms): 12 s on 4 vCPUs (AMD EPYC).", "r²SCAN single point, 5 runs (10 atoms): from 12 s (144 k-points, light settings) to 26 s (384 k-points) on 4 vCPUs (AMD EPYC), summing to 97 s.", "r²SCAN relaxation, 2 runs (10 atoms, 4 steps): 9 s (196 k-points) and 15 s (384 k-points) on 16 vCPUs.", "r²SCAN single point with band energies (10 atoms, 200 k-points, bands at 121 k-points): 18 s on 16 vCPUs (AMD EPYC).", "Together these used 18 vCPU-minutes."]}}